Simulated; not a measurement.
{"formula": "Y3Mg3Rh2Ga", "space_group": "P-62m", "property": "electric field gradients and quadrupole couplings", "method": {"name": "r²SCAN", "program": "dft", "known_error": "In our tests on 74 crystals, 83 quadrupole couplings of various elements lay typically 10% from the measured ones, and within 25% four times in five, though small ones can be far off."}, "notes": ["The gradients are for atoms at rest. Vzz is the tensor's principal value of largest size. A coupling is the size of eQVzz/h, for the isotope's tabulated quadrupole moment Q (Stone, IAEA, INDC(NDS)-0833, 2021)."], "caution": "Some of these results are doubtful; see the notes after them.", "structure": {"cell": {"a": 7.294, "c": 4.139}, "sites": [["Y", "3f", 0.4197, 0, 0], ["Mg", "3g", 0.7516, 0, 0.5], ["Rh", "2d", "1/3", "2/3", 0.5], ["Ga", "1a", 0, 0, 0]], "relaxed_in": "r²SCAN", "starting_structure": "a calculated one from the Open Quantum Materials Database"}, "values": {"sites": {"Y": {"Vzz_1e21_V_per_m2": -4.58, "asymmetry": 0.88}, "Mg": {"Vzz_1e21_V_per_m2": -0.44, "asymmetry": 0.37, "isotope": "25Mg", "quadrupole_coupling_size_MHz": 2.1, "highest_NQR_line_MHz": 0.614}, "Rh": {"Vzz_1e21_V_per_m2": 5.4, "asymmetry": 0.0}, "Ga": {"Vzz_1e21_V_per_m2": -1.39, "asymmetry": 0.0, "Vzz_axis": "along c", "isotope": "69Ga", "quadrupole_coupling_size_MHz": 5.77, "highest_NQR_line_MHz": 2.88}}}, "ground_state": {"method": "r²SCAN", "program": "dft", "energy_above_hull_meV_per_atom": 66, "magnetic_order": "none"}, "notes_on_the_results": {"notes": ["At Ga, a coarser mesh of k-points changes the gradient by 13%.", "By Löwdin's projections, Ga's p orbital along the axis of Vzz holds 1.21 electrons, and the two across it 1.14 each on average. These counts move charge from anions to cations, so they compare only between sites with like neighbours, and to about 0.03 electron. In our tests an imbalance of under 0.2 electron followed the gradient poorly.", "At Y, Mg and Rh, a coarser mesh of k-points may change the gradient by up to a quarter, or by 0.04 × 10²¹ V/m² where it is small.", "Where the asymmetry is near 1, Vzz's sign and axis say little."]}, "run_times": {"this_property": ["r²SCAN single point with electric field gradients (9 atoms, 2,420 k-points): 19 s on 16 vCPUs (AMD EPYC).", "r²SCAN single point with electric field gradients (9 atoms, 1,215 k-points): 37 s on 4 vCPUs (AMD EPYC).", "r²SCAN single point (9 atoms, 588 k-points): 34 s on 4 vCPUs (Intel Xeon).", "Together these used 9.8 vCPU-minutes."]}}